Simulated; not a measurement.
{"formula": "Sc2HfS4", "space_group": "Cmmm", "property": "optical response and colour of a metal", "method": {"name": "r²SCAN", "program": "dft", "known_error": "In our tests on 21 metals, its reflectance near 633 nm missed the measured one by 4 percentage points in the median, but by 19 to 28 in copper, TiN and AuAl₂, and in an earlier test by 38 in VN."}, "notes": ["The spectrum is that of independent particles, without local fields or spin–orbit coupling. The free electrons' damping isn't calculated, but taken as 0.1 eV. The transitions between bands are smeared by 0.1 eV, and their lifetimes, which would smooth peaks and dips, are left out.", "A reflectance is a flat surface's at normal incidence, and the colour is that of its mirror reflection in daylight. They and ε are means over polarisations. The film is free-standing and has that mean ε, and the sunlight is AM1.5G. The sphere is far smaller than the wavelength, and a value for a range is a mean over photon energy. The dip is the lowest clear local minimum from 390 to 750 nm, and its place is only rough.", "The lowest plasmon is taken as the first energy at which ε₁ rises through zero with an ε₂ under 2, or under 5 if that zero is sharp. The strongest peak of energy loss can lie far higher."], "values": {"unscreened_plasma_energy_of_free_electrons_eV": 4.28, "least_unscreened_plasma_energy_over_polarisations_eV": 3.93, "polarisation_of_plasmon_and_onset": "along c", "lowest_plasmon_eV": 1.95, "interband_onset_eV": null, "width_of_clear_window_above_plasmon_eV": 0.0, "reflectance_percent": {"450 nm": 19, "550 nm": 7, "633 nm": 18, "650 nm": 24}, "permittivity_at_633_nm": {"ε1": 0.11, "ε2": 1.9}, "dip_in_reflectance": {"wavelength_nm": 560, "reflectance_percent": 7}, "interband_ε2": {"0.5 eV": 7.0, "0.75 eV": 2.5, "1 eV": 5.2, "1.25 eV": 5.9, "1.5 eV": 3.9, "2 eV": 1.6, "3 eV": 3.5, "5 eV": 5.9}, "colour_CIELAB": {"L*": 37, "a*": 25, "b*": -22, "C*": 33}, "sunlight_absorbed_by_an_opaque_piece_percent": 56, "daylight_through_a_10_nm_film_percent": 86, "width_of_hyperbolic_range_eV": 0.0, "absorption_of_a_small_sphere_in_water_um2_per_um3": {"400 to 700 nm": 12, "700 to 1350 nm": 26}, "mean_interband_ε2_from_800_to_2500_nm": 4.5}, "structure": {"cell": {"a": 7.399, "b": 10.268, "c": 3.636}, "sites": [["Sc", "4e", 0.25, 0.25, 0], ["Hf", "2c", 0.5, 0, 0.5], ["S", "4g", 0.2552, 0, 0], ["S", "4j", 0, 0.2477, 0.5]], "relaxed_in": "r²SCAN", "starting_structure": "a calculated one from the Alexandria database"}, "ground_state": {"method": "r²SCAN", "program": "dft", "energy_above_hull_meV_per_atom": 10, "magnetic_order": "none"}, "notes_on_the_results": {"notes": ["The free electrons' plasma energy is 4.28 eV (3.9 along a, 4.0 along b and 4.8 along c). The plasmon is given for light polarised along c, where the crystal conducts best. With the transitions between bands, the lowest plasmon lies at 1.95 eV, where that polarisation's ε₁ rises through zero and ε₂, with the free electrons' part, is 1.6. By axis, the lowest plasmons are: none under 8 eV (a zero at 1.92 eV is too damped) along a, none under 8 eV (a zero at 1.97 eV is too damped) along b and 1.95 eV along c.", "Up to 8 eV, the mean ε₂ of the transitions between bands has local peaks of 6.4 at 1.2 eV, 6.1 at 3.4 eV and 7.6 at 6.8 eV. For light polarised along c, the ε₂ of the transitions between bands is already over 1 at 0.3 eV, the lowest energy that is looked at, so no onset is given. But it falls under 1 higher up. Counting only energies below 5 eV, it stays there longest from 2.13 eV, and that stretch ends at 2.77 eV. It is over 1 at the plasmon, so no clear window, in which it would stay under 1, opens there.", "At 633 nm, depending on the polarisation, it reflects 16% along a, 22% along b and 17% along c, a contrast of 6 points.", "Between 0.5 and 5 eV, a small sphere of it in water absorbs with its most prominent peak at 1.67 eV, where its cross-section for each volume is 52 μm² per μm³ and ε is −2.5 + 2.4i for the polarisation that absorbs most. The sphere's plasmon needs ε₁ near −3.5 and a small ε₂.", "From 7.09 eV to 7.45 eV, ε₁ is negative for one polarisation and positive for another, and that is the widest of several such stretches. But to count as hyperbolic it has to be larger in size than ε₂ in both, and no such range is 0.05 eV wide. Within that stretch it comes nearest at 7.28 eV, where ε is 0.43 + 6.7i along a, 1.7 + 7.4i along b and −0.41 + 6.8i along c."]}, "run_times": {"this_property": ["r²SCAN single point with independent-particle optics (7 atoms, 432 k-points, 56 empty bands, k·p interpolation between the k-points): 23 min on 4 vCPUs (AMD EPYC)."]}}